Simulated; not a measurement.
{"formula": "LiPa2TaO8", "space_group": "Cmmm", "property": "relaxed structure and formation energy", "method": {"name": "r²SCAN", "program": "dft", "known_error": "On compounds of Pa to Cm in our tests, with or without rVV10, it missed over 50 measured formation enthalpies by 0.07 to 0.08 eV per atom and 147 volumes by 2.2% on average. Its competing phases and elements may have used any of our builds. Put on one zero, their energies agreed within 0.13 meV per atom in nine of ten, but about one magnetic run in fifty ended in another state."}, "notes": ["A learned potential took the relaxation's first steps, and DFT finished it. No distortion of lower symmetry was looked for, except any that an order of spins or orbitals brings, so the crystal may be unstable against one.", "The values with spin–orbit coupling rest on a further run, with no atom moved. All the others leave it out. With Pa to Cm we haven't tested the coupling's effect on the formation energy against measurement, and it can differ much between functionals and between programs.", "The hull is built from a list of measured and predicted phases of these elements, in the same method. Most of those were relaxed by a learned potential and then loosely by DFT, which in a few left the potential's cell as it was.", "In our tests the cohesive energies of 22 transition metals missed by 0.4 eV per atom on average, and a compound carries its elements' errors in proportion.", "In our tests the cohesive energies of Th to Cm missed by up to 1 eV per atom.", "A label such as O1 counts that element's sites, in the structure's order.", "The formation energy is relative to bcc Li, tetragonal Pa, bcc Ta and O₂ molecules.", "Our list of phases has no other structure of this formula, so none was compared.", "Few compounds of Pa have been made, so a missing competing phase is likelier than usual.", "Protactinium has no stable isotope, so this crystal is radioactive.", "Where empty 5f levels set the gap, that in r²SCAN can be far narrower than a hybrid functional's, and we haven't tested it against measurement.", "With spin–orbit coupling a gap in r²SCAN is usually too narrow, so it needn't be nearer the real one than the gap without."], "structure": {"cell": {"a": 6.671, "b": 6.897, "c": 7.09}, "sites": [["Li", "2a", 0, 0, 0], ["Pa", "4l", 0, 0.5, 0.2443], ["Ta", "2d", 0, 0, 0.5], ["O", "4g", 0.3073, 0, 0], ["O", "4h", 0.298, 0, 0.5], ["O", "8n", 0, 0.1936, 0.2921]], "relaxed_in": "r²SCAN", "before_relaxation": {"source": "a calculated one from the Alexandria database", "space_group": "Cmmm", "cell": {"a": 6.768, "b": 6.954, "c": 7.099}, "sites": [["Li", "2a", 0, 0, 0], ["Pa", "4l", 0, 0.5, 0.2448], ["Ta", "2d", 0, 0, 0.5], ["O", "4g", 0.3096, 0, 0], ["O", "4h", 0.2977, 0, 0.5], ["O", "8n", 0, 0.1942, 0.2913]]}}, "values": {"formation_energy_eV_per_atom": -3.382, "energy_above_hull_meV_per_atom": 99, "cohesive_energy_eV_per_atom": 7.13, "band_gap_eV": 3.2, "gap_is_direct": false, "least_direct_gap_eV": 3.3, "density_g_per_cm3": 7.92, "volume_Å3_per_atom": 13.59, "magnetic_order": "none", "formation_energy_with_spin_orbit_eV_per_atom": -3.399, "band_gap_with_spin_orbit_eV": 3.01, "least_direct_gap_with_spin_orbit_eV": 3.03, "dimensions_of_bonding": 3, "is_polar": false, "nearest_neighbours_Å": {"Ta–O": 1.99, "Li–O": 2.05, "Pa–O": 2.14}, "neighbours": {"Li": "6 O (2 at 2.05 and 4 at 2.46 Å, the nearest two 180° apart)", "Pa": "6 O (2 at 2.14, 2 at 2.16 and 2 at 2.26 Å) [PaO₆ octahedron, angles 73 to 107°]", "Ta": "6 O at 1.99 Å [TaO₆ octahedron, angles 84 to 96°]", "O1": "1 Li at 2.05 Å and 2 Pa at 2.16 Å", "O2": "1 Ta at 1.99 Å and 2 Pa at 2.26 Å", "O3": "1 Ta at 1.99 Å, 1 Pa at 2.14 Å and 1 Li at 2.46 Å"}, "shortest_distances_of_other_pairs_Å": {"Pa–Pa": 3.46, "Li–Ta": 3.54, "Li–Pa": 3.76, "Pa–Ta": 3.8}, "lowest_mixture_of_other_formulas": [{"formula": "LiPa3O8", "space_group": "Pm-3m", "share_of_atoms": 0.5, "formation_energy_eV_per_atom": -3.697, "structure_is_from": "Alexandria"}, {"formula": "PaTaO5", "space_group": "C2/c", "share_of_atoms": 0.292, "formation_energy_eV_per_atom": -3.491, "structure_is_from": "Alexandria"}, {"formula": "LiTaO3", "space_group": "R3c", "share_of_atoms": 0.208, "formation_energy_eV_per_atom": -2.946, "structure_is_from": "the Materials Project"}], "energy_above_that_mixture_meV_per_atom": 99}, "notes_on_the_results": {"notes": ["Through its 6 O, Li shares edges with 2 Ta, and corners with 8 Pa. Through its 6 O, Pa shares edges with 2 Pa, and corners with 4 Li and 4 Ta. Through its 6 O, Ta shares edges with 2 Li, and corners with 8 Pa.", "No moments survive from a start with parallel spins.", "The band gap is indirect, from the zone-boundary point k = (0, 1, 0.5) to the zone-boundary point k = (0, 1, 0). The least direct gap lies at the zone-boundary point k = (0, 1, 0). Here k is in the reciprocal axes of the conventional cell."]}, "run_times": {"relaxation_and_ground_state": ["The learned potential PET-MAD, first guess at the structure, which DFT may not use (12 atoms): 14 s on 4 vCPUs (Intel Xeon).", "r²SCAN single point, 3 runs (12 atoms): from 5 s (32 k-points) to 9 s (256 k-points) on 4 vCPUs (Intel Xeon), summing to 23 s.", "r²SCAN relaxation (12 atoms, 72 k-points, 8 steps): 16 s on 4 vCPUs (Intel Xeon).", "r²SCAN single point with band energies, 2 runs (12 atoms, 72 k-points): 8 s (bands at 8 k-points) and 11 s (bands at 63 k-points) on 4 vCPUs (Intel Xeon).", "r²SCAN+SOC single point with band energies (12 atoms, 32 k-points, bands at 11 k-points): 17 s on 4 vCPUs (Intel Xeon).", "r²SCAN+SOC single point with band energies (12 atoms, 32 k-points, with a search for the band edges over many further k-points): 15 s on 16 vCPUs (Intel Xeon).", "Together these used 9.9 vCPU-minutes."]}}